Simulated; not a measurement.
{"formula": "Lu3AlO6", "space_group": "R-3", "property": "dielectric response", "method": {"name": "r²SCAN perturbation theory, at 0 K", "program": "dft", "known_error": "In our tests against measurements, in r²SCAN, electronic permittivities of main-group and closed-shell compounds were typically 4% too high (65 crystals), and static ones under 20 were 4% off (85, mostly measured at room temperature)."}, "notes": ["The indices and the reflectance, at normal incidence, hold well below the gap and above the vibrations, and the polarisability is by Clausius and Mossotti's relation. A single permittivity is a mean over directions, and the single index and the reflectance follow from the mean electronic permittivity. The principal indices are listed lowest first, and the birefringence is their spread.", "Tensors have x along a and y in the plane of a and b, and a Born tensor is that of the atom at its site's listed position, with a row for each direction of the field. An element's sites are numbered in the structure's order.", "The listed frequencies are harmonic, at Γ and transverse, with each degenerate set given once. Stability away from Γ wasn't calculated.", "The remaining notes are on the crystal's structure and ground state.", "The gap in r²SCAN is typically 20 to 30% too narrow, by our tests."], "values": {"static_permittivity": 11.4, "electronic_permittivity": 3.72, "ionic_permittivity": 7.67, "refractive_index": 1.93, "principal_refractive_indices": [1.919, 1.935, 1.935], "birefringence": 0.017, "reflectance_below_the_gap": 0.101, "electronic_polarisability_Å3_per_formula_unit": 14.0, "static_permittivity_tensor": [[11.7, 0, 0], [0, 11.7, 0], [0, 0, 10.8]], "electronic_permittivity_tensor": [[3.75, 0, 0], [0, 3.75, 0], [0, 0, 3.68]], "born_charges_e": [{"site": "Lu", "mean": 3.53, "tensor": [[3.8, 0.11, 0.06], [0.1, 3.36, 0.1], [0.1, -0.16, 3.42]]}, {"site": "Al1", "mean": 3.07, "tensor": [[2.91, -0.04, 0], [0.04, 2.91, 0], [0, 0, 3.41]]}, {"site": "Al2", "mean": 3.18, "tensor": [[3.44, 0.11, 0], [-0.11, 3.44, 0], [0, 0, 2.67]]}, {"site": "O1", "mean": -2.3, "tensor": [[-2.55, 0.03, -0.06], [0.01, -2.57, 0.12], [-0.12, 0.17, -1.79]]}, {"site": "O2", "mean": -2.27, "tensor": [[-2.1, -0.15, -0.01], [-0.09, -2.06, 0.22], [0.07, 0.2, -2.65]]}], "infrared_active_frequencies_cm-1": [96, 104, 148, 163, 279, 289, 290, 319, 357, 397, 402, 423, 424, 443, 452, 480, 513, 556, 613, 632], "permittivity_that_each_adds": [0.01, 0.05, 0.0, 0.06, 0.94, 2.39, 0.0, 0.33, 0.55, 0.43, 0.47, 0.04, 0.77, 0.03, 0.77, 0.76, 0.04, 0.01, 0.02, 0.02], "other_optical_frequencies_cm-1": [115, 128, 135, 157, 186, 205, 281, 330, 339, 418, 422, 434, 447, 472, 525, 596, 649, 665], "highest_polar_longitudinal_frequency_cm-1": 676}, "structure": {"cell": {"a": 9.06, "c": 10.428}, "sites": [["Lu", "18f", 0.0418, 0.2679, 0.2034], ["Al", "3a", 0, 0, 0], ["Al", "3b", 0, 0, 0.5], ["O", "18f", 0.0274, 0.1818, 0.8888], ["O", "18f", 0.0272, 0.1975, 0.4028]], "relaxed_in": "r²SCAN", "starting_structure": "a calculated one from the Materials Project"}, "ground_state": {"method": "r²SCAN", "program": "dft", "energy_above_hull_meV_per_atom": 33, "magnetic_order": "none"}, "notes_on_the_results": {"notes": ["Of the 7.67 that the ions add to the mean permittivity, 2.39 comes from the vibration at 289 cm⁻¹ (kinetic energy 67% O, 17% Al and 16% Lu), 0.94 from that at 279 cm⁻¹ (57% O, 23% Lu and 21% Al) and 0.77 from that at 452 cm⁻¹ (57% Al and 41% O). The polar vibrations' mean frequency, weighted by what each adds and taken over inverse squares, is 334 cm⁻¹. That leaves out those under 163 cm⁻¹, which together add only 0.05.", "The lowest optical vibration's kinetic energy is 91% Lu, and the highest one's 99% O.", "The structure's symmetry forbids piezoelectricity."]}, "run_times": {"this_property": ["r²SCAN DFPT Γ-point phonons, permittivity and Born charges with their ground state (20 atoms, 54 k-points, further k-points of its own for the field's response): 5 s on one H100 GPU."]}}